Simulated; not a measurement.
{"formula": "CsTbMgTe3", "space_group": "Cmcm", "property": "effective masses", "method": {"name": "r²SCAN+rVV10 without spin–orbit coupling or phonons, as the bare bands' conductivity masses, averaged over each edge's carriers at 300 K", "program": "Our DFT code and BoltzTraP2 26.3.1", "known_error": "We have no test with 4f electrons in the core, and in our tests against HSE06 with spin–orbit coupling, r²SCAN's mean masses were 8% off for the electrons of 12 semiconductors and 13% off for the holes of nine, which were mostly too light."}, "notes": ["A carrier's mass is the harmonic mean over directions.", "The distance to the next band is the least at one k-point, among the states within 0.1 eV of the edge.", "Spin–orbit coupling on its heavy atoms can change the masses markedly.", "Real 4f levels, which are left out, can lie within the gap, and then take the place of a band edge.", "Coordinates of k are in the reciprocal axes of the conventional cell.", "The remaining notes are on the crystal's structure and ground state.", "Tb is calculated as trivalent, with its 4f electrons held in the core, so their moment and levels are left out. Its PAW file is pslibrary's, regenerated with an added f projector that was set by agreement with VASP.", "The gap in r²SCAN+rVV10 is typically 20 to 30% too narrow, by our tests.", "With spin–orbit coupling a gap in r²SCAN+rVV10 is usually too narrow, so it needn't be nearer the real one than the gap without.", "The ground state's values with spin–orbit coupling are our DFT code's without it, plus the changes that VASP finds in r²SCAN, since our DFT code can't add it with our PAW files that hold 4f electrons in the core."], "caution": "The crystal's structure or ground state is in some doubt; see the notes after the results.", "structure": {"cell": {"a": 4.509, "b": 16.715, "c": 11.832}, "sites": [["Cs", "4c", 0, 0.2556, 0.25], ["Tb", "4a", 0, 0, 0], ["Mg", "4c", 0, 0.5396, 0.25], ["Te", "4c", 0, 0.9397, 0.25], ["Te", "8f", 0, 0.3763, 0.5503]], "relaxed_in": "r²SCAN+rVV10", "starting_structure": "a calculated one, made by putting other elements into a structure from the Materials Project or the Crystallography Open Database and relaxing it with the learned potential PET-OMat"}, "values": {"electron_mass_mₑ": 0.52, "electron_masses_by_direction_mₑ": {"along a": 0.24, "along c": 1.0, "along b": 1.5}, "electron_density_of_states_mass_mₑ": 0.75, "effective_density_of_conduction_states_at_300_K_per_cm3": 1.6e+19, "conduction_bottom_at": "zone-boundary point k = (0, 1, 0)", "distance_to_the_next_conduction_band_eV": 0.2, "hole_mass_mₑ": 0.57, "hole_masses_by_direction_mₑ": {"along a": 0.24, "along c": 1.5, "along b": 2.6}, "hole_density_of_states_mass_mₑ": 0.91, "effective_density_of_valence_states_at_300_K_per_cm3": 2.2e+19, "valence_top_at": "Γ", "distance_to_the_next_valence_band_eV": 0.03}, "ground_state": {"method": "r²SCAN+rVV10", "program": "our DFT code", "energy_above_hull_meV_per_atom": 0, "magnetic_order_without_4f_moments": "none"}, "notes_on_the_results": {"notes": ["The remaining notes are on the crystal's structure and ground state.", "The ground state's band edges weren't searched for again with spin–orbit coupling, so its gap with that may be too wide."]}, "run_times": {"this_property": ["Our DFT code, r²SCAN+rVV10 single point with band energies, 6 runs (12 atoms, 24 k-points): from 12 s (bands at 28 k-points) to 34 s (bands at 320 k-points) on 16 vCPUs (Intel Xeon), summing to 2.5 min.", "BoltzTraP2, band interpolation and Boltzmann transport (12 atoms, 7 bands, 631 irreducible k-points): 11 s on 4 vCPUs (AMD EPYC).", "Together these used 40 vCPU-minutes."]}}